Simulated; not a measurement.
{"formula": "Mn2GeS4", "space_group": "Pnma", "property": "band gap", "method": {"name": "HSE06, without phonons or spin–orbit coupling", "program": "dft", "known_error": "In our tests on eight chalcogenides of divalent manganese, HSE06 missed the measured gap by 0.3 eV on average, and was about 1 eV too narrow in the one oxide."}, "notes": ["HSE06's band edges were sought on its k-mesh, at points where the ground state's bands lie at or near their edges, and where its own levels pointed to a narrower gap. So a place that symmetry doesn't fix is usually taken from those bands, and is only rough.", "Coordinates of k are in the reciprocal axes of the conventional cell.", "The remaining notes are on the crystal's structure and ground state.", "r²SCAN can choose the wrong magnetic order, or give one to a crystal that really has none."], "values": {"band_gap_eV": 2.16, "gap_type": "indirect", "valence_top_at": "Γ", "conduction_bottom_at": "near k = (0.11, 0, 0.42)", "least_direct_gap_eV": 2.2, "least_direct_gap_at": "Γ"}, "structure": {"cell": {"a": 12.717, "b": 7.403, "c": 6.021}, "sites": [["Mn", "4a", 0, 0, 0], ["Mn", "4c", 0.2287, 0.25, 0.4933], ["Ge", "4c", 0.4105, 0.25, 0.9146], ["S", "4c", 0.0702, 0.25, 0.7426], ["S", "4c", 0.4073, 0.25, 0.2789], ["S", "8d", 0.1677, 0.5157, 0.2495]], "relaxed_in": "r²SCAN", "starting_structure": "a calculated one from the Materials Project"}, "ground_state": {"method": "r²SCAN", "program": "dft", "energy_above_hull_meV_per_atom": 0, "band_gap_eV": 1.12, "magnetic_order": "antiferromagnetic"}, "run_times": {"this_property": ["HSE06 single point with band energies (28 atoms, 18 k-points, bands at 7 k-points, spin-polarised): 86 s on 32 vCPUs (AMD EPYC)."]}}